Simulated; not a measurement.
{"material": "amorphous SiO₂/largely crystalline HfO₂ with an oxide layer of 75% Al and 25% Eu", "family": "dipole layers between amorphous silica and largely crystalline hafnia", "design": {"dopant": "Eu", "codopant": "Al", "share": 75}, "added_cations_1e14_per_cm2": {"Al": 5.44, "Eu": 1.81}, "method": "Learned potentials made this structure. NEP89 quenched the two films, and PET-MAD relaxed them, and then, with every mass set to 25 u, melted the middle of the stack at 5000 K, held it at 3200 K for 4.5 ps, cooled it to 1400 K in 9 ps and then to 100 K, and relaxed it. r²SCAN in VASP at 420 eV (PAW, Γ point, dipole correction) then relaxed it for up to 12 steps, towards 0.12 eV/Å. Atoms tagged 0 stayed where the potentials put them, and those tagged 2 moved as one body. A threshold shift is the vacuum step of a blank, which is the same stack with a layer of HfO₂, less this stack's. The learned potential is poor for open 4f shells, so it melted Y in place of Eu, and only the DFT relaxation tells the two apart. There Eu is trivalent, with its 4f electrons held in the core, so their levels are left out of the gap. Our DFT code has no PAW file of Eu, Gd or Yb with 4f in the core, so VASP calculated these cells. The undoped ones are our DFT code's.", "check_against_measurements": "This method missed its check: for six elements, differences between mean shifts were 0.32 V off, where 0.25 was allowed and predicting no change gives 0.44. That supports a large change's direction, and not its size. The other quantities are unchecked. Measured with Al alone, in other stacks: +40 mV for each 10¹⁴/cm² (Suarez-Segovia et al., IEEE Electron Device Letters), and +0.12 V for 0.56 nm of its oxide (Zheng et al., IEEE Transactions on Electron Devices, 2022). No measured shift was compared for Eu.", "limits": "There is no silicon channel, gate metal or fixed charge, and the layer was put at the interface by hand. The potentials have no explicit long-range electrostatics. PET-MAD's energies favour large dipoles more than r²SCAN's do, so it probably exaggerates differences between layers. The slab's free faces can set its gap. The melt's height is fixed by an assumed volume for each oxide, which the added thickness mostly repeats.", "note": "This is one small glass. Its step scatters from glass to glass by 0.6 to 1.2 V, depending on the layer, so only the mean of many is a prediction. A state's shares are of its weight inside VASP's PAW spheres, and another division would give other shares.", "zero_of_the_shifts": "The blank only adds HfO₂ to HfO₂, which should shift nothing, yet its vacuum step lies 0.26 ± 0.05 V from that of the stack with no layer, for an unknown cause. So the zero of these shifts is unsure by about that much, and those from the blank were mostly more negative than the measured ones.", "threshold_shift_of_all_cells_V": {"mean": 0.061, "standard_error": 0.088, "cells": 125, "mean_from_the_stack_with_no_layer": 0.329}, "r2SCAN": {"vacuum_step_hafnia_less_silica_eV": 0.337, "slab_gap_eV": 2.992, "highest_filled_state_shares": {"Si": 0.0, "O": 0.91, "Hf": 0.07, "Al": 0.0, "Eu": 0.01}, "lowest_empty_state_shares": {"Si": 0.31, "O": 0.52, "Hf": 0.0, "Al": 0.0, "Eu": 0.17}, "threshold_shift_V": -1.584, "largest_force_left_eV_per_angstrom": 0.298, "dopants": {"Al": {"effective_coordination_number": 4.75, "oxygen_bond_angstrom": 1.837, "share_of_its_oxygens_on_Si": 0.43, "share_of_its_oxygens_on_Hf": 0.57}, "Eu": {"effective_coordination_number": 4.2, "oxygen_bond_angstrom": 2.264, "share_of_its_oxygens_on_Si": 0.8, "share_of_its_oxygens_on_Hf": 0.2}}, "Si_O_Si_bridges": 40, "oxygens_on_one_Si": 15, "O_O_bonds": 0}, "structure_from_the_learned_potentials": {"cell_angstrom": [10.5, 10.5, 29.0], "elements": "Si O O O O O O Si O Si O O Si O Si Si O O O O O O O Si O Si Si Si O Si O O Si O Si O O O Si Si O O O O O O Si Si O O O O O O Si Si O O O O O Si Si O O O O Si O Si O Si Hf O O Hf O O Hf Hf Hf O O Hf O O Hf O O O O O O Hf Hf O O Hf O O O O O O O O Hf O O Hf O O Hf Hf O O Hf O O O O O O Hf O Hf O O O Hf O O O Hf Hf Hf Hf O O O O O Hf Hf O O O O Al Al Al O O O Eu O Al Eu Al O O Al O O", "tags": "11101010101011101001100101010110001111101001011000011100110100110100000121111222111222112121221211121112111222122122121122212111121221212121222211111111111111111111", "positions_angstrom": [[8.506, 3.803, 11.558], [6.95, 9.038, 10.483], [10.18, 4.821, 13.912], [4.388, 4.452, 6.286], [0.84, 6.718, 12.099], [7.135, 4.186, 6.218], [1.395, 1.392, 11.928], [8.097, 5.47, 6.594], [9.532, 2.548, 11.498], [2.338, 1.19, 6.03], [6.075, 1.421, 10.008], [5.652, 2.505, 7.663], [7.921, 7.954, 9.982], [7.36, 6.484, 10.141], [9.496, 10.106, 14.876], [0.326, 8.301, 8.655], [8.143, 6.639, 14.176], [5.387, 7.601, 8.263], [7.51, 8.94, 7.197], [4.351, 9.885, 16.121], [2.941, 5.81, 13.974], [2.685, 3.723, 7.998], [7.8, 0.941, 7.787], [0.628, 2.619, 11.235], [9.202, 10.196, 5.641], [4.575, 1.44, 10.793], [0.176, 9.542, 5.973], [0.24, 5.249, 12.458], [9.549, 5.746, 5.893], [1.228, 0.259, 13.146], [8.203, 9.227, 14.38], [5.148, 8.707, 6.001], [6.307, 1.23, 8.435], [0.181, 9.492, 7.587], [1.71, 7.97, 11.545], [5.17, 5.672, 12.692], [9.385, 8.22, 9.478], [3.304, 7.414, 11.661], [7.345, 5.086, 9.281], [5.132, 10.328, 6.258], [7.576, 3.835, 10.244], [1.743, 5.409, 6.058], [5.978, 4.854, 8.499], [1.256, 3.97, 12.022], [0.517, 6.892, 7.865], [3.499, 1.936, 9.658], [3.981, 6.684, 13.116], [0.481, 6.482, 6.291], [0.49, 7.967, 5.505], [2.345, 2.781, 5.572], [3.814, 0.568, 5.712], [4.343, 8.05, 13.939], [1.417, 8.326, 9.919], [9.466, 5.124, 11.446], [2.765, 4.144, 6.428], [6.256, 7.944, 6.933], [4.49, 2.452, 12.04], [2.277, 0.836, 14.207], [8.501, 5.274, 8.169], [4.249, 10.372, 11.009], [6.557, 0.323, 5.595], [7.849, 10.387, 6.526], [4.612, 8.386, 15.538], [1.483, 9.292, 12.426], [1.267, 0.123, 5.4], [0.95, 2.623, 9.656], [5.297, 0.058, 7.883], [2.272, 2.344, 8.743], [1.971, 1.234, 7.613], [5.749, 4.013, 7.109], [7.004, 6.656, 6.314], [7.727, 7.853, 15.126], [9.984, 2.25, 23.164], [7.048, 0.612, 19.871], [4.137, 4.914, 16.639], [8.697, 7.865, 18.582], [9.411, 2.037, 18.518], [3.586, 3.998, 23.591], [2.144, 7.497, 22.069], [4.735, 5.746, 23.157], [8.612, 3.994, 18.29], [0.376, 7.737, 17.936], [1.497, 0.527, 20.002], [9.982, 5.749, 23.173], [5.984, 5.748, 21.572], [6.026, 0.496, 23.539], [5.689, 3.763, 16.417], [1.979, 3.942, 19.9], [8.834, 7.5, 23.6], [9.545, 9.824, 18.728], [8.838, 0.505, 23.599], [9.935, 7.581, 20.144], [8.835, 3.997, 23.595], [4.733, 9.244, 23.163], [0.826, 9.128, 19.502], [0.734, 9.242, 21.588], [4.699, 7.475, 18.997], [2.808, 3.849, 17.904], [7.094, 9.285, 18.012], [0.777, 4.0, 23.538], [4.426, 2.35, 17.458], [9.122, 5.906, 18.443], [7.102, 3.923, 19.927], [3.262, 9.246, 21.775], [2.524, 9.254, 18.175], [10.168, 0.388, 13.607], [8.214, 0.583, 17.889], [8.513, 2.25, 21.776], [0.778, 0.499, 23.538], [7.399, 7.499, 22.066], [4.609, 0.371, 19.131], [3.586, 7.497, 23.59], [9.985, 9.248, 23.175], [0.502, 5.807, 19.403], [8.512, 9.251, 21.788], [3.258, 5.747, 21.774], [3.366, 0.462, 17.537], [0.741, 2.248, 21.582], [9.091, 4.251, 16.11], [2.052, 7.463, 19.958], [0.732, 5.752, 21.586], [3.265, 2.246, 21.781], [6.027, 4.004, 23.538], [5.723, 2.27, 19.384], [3.587, 0.495, 23.594], [5.809, 9.202, 19.486], [6.967, 2.407, 17.727], [6.696, 5.092, 17.733], [6.19, 7.956, 15.672], [7.4, 0.5, 22.071], [2.028, 3.958, 15.692], [8.511, 5.75, 21.785], [6.026, 7.494, 23.534], [5.792, 5.643, 19.41], [7.397, 4.0, 22.066], [0.631, 2.413, 19.481], [4.733, 2.247, 23.17], [2.331, 5.866, 18.059], [5.987, 2.254, 21.587], [0.904, 6.249, 15.772], [0.776, 7.499, 23.547], [5.987, 9.243, 21.581], [2.148, 3.997, 22.065], [2.149, 0.496, 22.067], [8.896, 0.565, 16.042], [4.876, 3.204, 14.538], [7.602, 3.893, 12.89], [8.74, 7.692, 16.443], [5.892, 4.229, 13.467], [3.024, 7.496, 18.281], [8.43, 4.944, 14.568], [3.528, 7.426, 16.357], [7.095, 7.465, 19.903], [1.96, 1.921, 17.888], [4.823, 8.599, 10.122], [4.552, 4.058, 19.332], [0.064, 7.694, 16.232], [2.946, 2.839, 13.692], [0.35, 4.539, 16.027], [0.226, 9.17, 15.372], [0.53, 4.147, 17.803], [2.717, 5.816, 15.771], [9.863, 4.066, 19.967], [6.729, 4.673, 14.995]]}, "structure_after_r2SCAN": {"cell_angstrom": [10.5, 10.5, 29.0], "elements": "Si O O O O O O Si O Si O O Si O Si Si O O O O O O O Si O Si Si Si O Si O O Si O Si O O O Si Si O O O O O O Si Si O O O O O O Si Si O O O O O Si Si O O O O Si O Si O Si Hf O O Hf O O Hf Hf Hf O O Hf O O Hf O O O O O O Hf Hf O O Hf O O O O O O O O Hf O O Hf O O Hf Hf O O Hf O O O O O O Hf O Hf O O O Hf O O O Hf Hf Hf Hf O O O O O Hf Hf O O O O Al Al Al O O O Eu O Al Eu Al O O Al O O", "tags": "11101010101011101001100101010110001111101001011000011100110100110100000121111222111222112121221211121112111222122122121122212111121221212121222211111111111111111111", "positions_angstrom": [[8.514, 3.594, 11.405], [6.97, 8.976, 10.566], [10.093, 4.557, 13.717], [4.388, 4.452, 6.286], [0.746, 6.598, 11.99], [7.135, 4.186, 6.218], [1.437, 1.265, 11.867], [8.097, 5.47, 6.594], [9.531, 2.339, 11.372], [2.338, 1.19, 6.03], [6.118, 1.395, 9.997], [5.652, 2.505, 7.663], [7.952, 7.904, 10.055], [7.39, 6.426, 10.169], [9.365, 9.879, 14.51], [0.326, 8.301, 8.655], [8.071, 6.373, 13.794], [5.387, 7.601, 8.263], [7.51, 8.94, 7.197], [4.323, 9.658, 15.756], [2.913, 5.528, 13.731], [2.685, 3.723, 7.998], [7.8, 0.941, 7.787], [0.624, 2.462, 11.161], [9.202, 10.196, 5.641], [4.643, 1.495, 10.773], [0.176, 9.542, 5.973], [0.204, 5.096, 12.319], [9.549, 5.746, 5.893], [1.195, 0.085, 13.064], [8.121, 8.968, 13.952], [5.148, 8.707, 6.001], [6.307, 1.23, 8.435], [0.181, 9.492, 7.587], [1.685, 7.815, 11.469], [5.109, 5.378, 12.361], [9.38, 8.188, 9.464], [3.23, 7.174, 11.458], [7.352, 5.052, 9.28], [5.132, 10.328, 6.258], [7.588, 3.701, 10.095], [1.743, 5.409, 6.058], [5.978, 4.854, 8.499], [1.241, 3.843, 11.877], [0.517, 6.892, 7.865], [3.488, 1.959, 9.698], [3.957, 6.377, 12.856], [0.481, 6.482, 6.291], [0.49, 7.967, 5.505], [2.345, 2.781, 5.572], [3.814, 0.568, 5.712], [4.326, 7.788, 13.603], [1.417, 8.304, 9.881], [9.46, 4.926, 11.275], [2.765, 4.144, 6.428], [6.256, 7.944, 6.933], [4.74, 2.648, 11.897], [2.148, 0.685, 14.202], [8.501, 5.274, 8.169], [4.305, 10.454, 11.098], [6.557, 0.323, 5.595], [7.849, 10.387, 6.526], [4.579, 8.155, 15.203], [1.568, 9.139, 12.362], [1.267, 0.123, 5.4], [0.91, 2.528, 9.582], [5.297, 0.058, 7.883], [2.272, 2.344, 8.743], [1.971, 1.234, 7.613], [5.749, 4.013, 7.109], [7.004, 6.656, 6.314], [7.661, 7.599, 14.736], [9.879, 2.033, 22.731], [6.955, 0.394, 19.454], [4.039, 4.669, 16.279], [8.607, 7.638, 18.178], [9.312, 1.826, 18.112], [3.481, 3.782, 23.158], [2.038, 7.281, 21.636], [4.629, 5.53, 22.724], [8.508, 3.787, 17.935], [0.307, 7.549, 17.531], [1.399, 0.315, 19.576], [9.877, 5.532, 22.74], [5.879, 5.531, 21.139], [5.921, 0.28, 23.106], [5.613, 3.547, 16.112], [1.888, 3.723, 19.48], [8.729, 7.284, 23.167], [9.454, 9.603, 18.318], [8.732, 0.289, 23.166], [9.845, 7.361, 19.719], [8.73, 3.781, 23.162], [4.628, 9.028, 22.73], [0.728, 8.927, 19.082], [0.628, 9.026, 21.155], [4.603, 7.266, 18.602], [2.716, 3.616, 17.546], [7.011, 9.061, 17.618], [0.672, 3.784, 23.104], [4.304, 2.124, 17.105], [9.058, 5.694, 18.016], [7.005, 3.714, 19.523], [3.156, 9.029, 21.342], [2.436, 9.062, 17.77], [10.087, 0.215, 13.294], [8.105, 0.365, 17.542], [8.408, 2.034, 21.342], [0.672, 0.283, 23.104], [7.294, 7.283, 21.633], [4.532, 0.136, 18.697], [3.48, 7.281, 23.157], [9.879, 9.032, 22.742], [0.398, 5.587, 19.0], [8.407, 9.035, 21.355], [3.153, 5.531, 21.341], [3.267, 0.26, 17.113], [0.635, 2.032, 21.149], [8.914, 4.005, 15.785], [1.957, 7.249, 19.534], [0.627, 5.536, 21.153], [3.159, 2.03, 21.348], [5.922, 3.788, 23.105], [5.605, 2.041, 18.999], [3.481, 0.279, 23.161], [5.711, 8.977, 19.069], [6.852, 2.187, 17.358], [6.626, 4.918, 17.358], [6.147, 7.704, 15.321], [7.295, 0.284, 21.638], [1.893, 3.755, 15.4], [8.406, 5.534, 21.352], [5.92, 7.277, 23.1], [5.705, 5.442, 19.012], [7.292, 3.784, 21.633], [0.521, 2.193, 19.068], [4.627, 2.031, 22.737], [2.236, 5.662, 17.609], [5.881, 2.037, 21.154], [0.816, 6.051, 15.386], [0.671, 7.283, 23.114], [5.882, 9.027, 21.148], [2.043, 3.78, 21.632], [2.044, 0.28, 21.634], [8.746, 0.298, 15.677], [4.825, 2.796, 14.354], [7.575, 3.616, 12.704], [8.684, 7.479, 16.036], [5.72, 3.8, 13.088], [2.926, 7.301, 17.91], [8.219, 4.675, 14.259], [3.473, 7.224, 16.01], [7.006, 7.239, 19.481], [1.86, 1.713, 17.496], [4.807, 8.576, 10.2], [4.486, 3.847, 18.915], [-0.005, 7.496, 15.844], [2.802, 2.751, 13.628], [0.186, 4.352, 15.65], [0.133, 8.957, 14.95], [0.411, 3.943, 17.417], [2.619, 5.629, 15.542], [9.774, 3.856, 19.576], [6.497, 4.482, 14.622]]}, "run_times": ["melt and quench of 2 cells with the learned potential PET-MAD, 64 runs (164 atoms): 3,118 to 6,490 s each on 4 vCPUs (AMD EPYC).", "r²SCAN relaxation in VASP, 128 runs (164 atoms): 824 to 10,440 s each on 16 vCPUs (AMD EPYC, Intel Xeon).", "HSE06 single point in VASP, 4 runs (164 atoms): 1,146 to 2,116 s each on 16 vCPUs (AMD EPYC)."]}